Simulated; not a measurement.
{"formula": "Cs3BaMn2Br9", "space_group": "P-3m1", "property": "magnetic ground state among collinear orders", "method": {"name": "r²SCAN+U+rVV10 (U = 1.7 eV on Mn)", "program": "dft", "known_error": "On oxides and halides with a U in our tests, it told rightly whether a magnet has a net moment or is an antiferromagnet in 158 of 184, missed measured ordered moments by 0.3 μB on average, and gave an order to 10 of 11 that really have none. Its competing phases and elements may have used any of our builds. Put on one zero, their energies agreed within 0.13 meV per atom in nine of ten, but about one magnetic run in fifty ended in another state."}, "notes": ["The moments are spins alone, and a site's is that within a sphere whose radius is about 0.4 of its atom's shortest bond.", "In our tests on five chlorides and bromides, the gap in r²SCAN with a U was up to 1.5 eV too narrow."], "caution": "Some of these results are doubtful; see the notes after them.", "values": {"magnetic_order": "antiferromagnetic", "kind_of_order_is_decided_in_this_method": true, "net_moment_μB_per_formula_unit": 0.0, "site_moments_μB": {"Mn": [4.53, -4.53]}, "list_of_orders": [{"order": "the ground state's order (spins opposed in all of the Mn–Mn pairs at 5.45 Å and all at 8.34 Å)", "energy_meV_per_magnetic_atom": -12.1}, {"order": "spins opposed in all of the Mn–Mn pairs at 5.45 Å and none at 8.34 Å", "energy_meV_per_magnetic_atom": -11.8}, {"order": "spins opposed in 2/3 of the Mn–Mn pairs at 5.45 Å and 1/3 at 8.34 Å", "energy_meV_per_magnetic_atom": -8.7}, {"order": "spins opposed in 2/3 of the Mn–Mn pairs at 5.45 Å and 2/3 at 8.34 Å", "energy_meV_per_magnetic_atom": -8.3}, {"order": "parallel spins", "energy_meV_per_magnetic_atom": 0}]}, "structure": {"cell": {"a": 7.868, "c": 9.99}, "sites": [["Cs", "1a", 0, 0, 0], ["Cs", "2d", "1/3", "2/3", 0.308], ["Ba", "1b", 0, 0, 0.5], ["Mn", "2d", "1/3", "2/3", 0.8499], ["Br", "3e", 0.5, 0, 0], ["Br", "6i", 0.1765, 0.8235, 0.6936]], "relaxed_in": "r²SCAN+U+rVV10 (U = 1.7 eV on Mn)", "starting_structure": "a calculated one from the Alexandria database"}, "ground_state": {"method": "r²SCAN+U+rVV10", "program": "dft", "energy_above_hull_meV_per_atom": 58}, "notes_on_the_results": {"notes": ["By their coarse meshes of k-points, the list's energies can be several meV off.", "Spins are opposed in all of the Mn–Mn pairs at 5.44 Å and in none at 7.87 Å. The spins form alternating (001) layers, 3.0 to 7.0 Å apart. The pairs that Br bridges at over 140° are Mn–Br–Mn at 5.44 Å (180°), all opposed.", "This is the lowest state found from eight collinear starts. The list's distances and energies, per Mn, are from rougher runs with fewer k-points, on the structure relaxed from parallel spins. With the two compared states relaxed and with the full k-points, this state lies 12.1 meV per Mn below parallel spins. The list leaves out further states, from −4.8 up."]}}